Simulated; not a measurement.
{"formula": "LiBaTaS4", "space_group": "P2_1/m", "property": "band gap", "method": {"name": "HSE06, without phonons or spin–orbit coupling, but for the values that name the coupling", "program": "dft", "known_error": "In our tests on 150 semiconductors to which it gave 1 to 4 eV, HSE06 missed the measured gap by 0.3 eV on average, and was up to about 1 eV too narrow in ionic ones."}, "notes": ["HSE06's band edges were sought on its k-mesh, at points where the ground state's bands lie at or near their edges, and where its own levels pointed to a narrower gap. So a place that symmetry doesn't fix is usually taken from those bands, and is only rough.", "The change that spin–orbit coupling makes to the gap is from HSE06 made self-consistent with it.", "Coordinates of k are in the reciprocal axes of the conventional cell."], "caution": "The crystal's structure or ground state is in some doubt; see the notes after the results.", "values": {"band_gap_eV": 3.07, "gap_type": "indirect", "valence_top_at": "zone-boundary point k = (0.5, 0, −0.5)", "conduction_bottom_at": "Γ", "least_direct_gap_eV": 3.2, "least_direct_gap_at": "near k = (0.22, 0, −0.06)", "band_gap_with_spin_orbit_eV": 3.07, "least_direct_gap_with_spin_orbit_eV": 3.19}, "structure": {"cell": {"a": 6.462, "b": 6.882, "c": 8.377, "beta": 106}, "sites": [["Li", "2e", 0.3007, 0.25, -0.0159], ["Ba", "2e", 0.2575, 0.25, 0.4396], ["Ta", "2e", 0.7293, 0.25, 0.8235], ["S", "2e", 0.9576, 0.25, 0.0802], ["S", "2e", 0.8823, 0.25, 0.6089], ["S", "4f", 0.5054, 0.0032, 0.2201]], "relaxed_in": "r²SCAN+rVV10", "starting_structure": "a calculated one from the Alexandria database"}, "ground_state": {"method": "r²SCAN+rVV10", "program": "dft", "energy_above_hull_meV_per_atom": 89, "band_gap_eV": 2.45, "band_gap_with_spin_orbit_eV": 2.44, "magnetic_order": "none"}, "notes_on_the_results": {"notes": ["The remaining notes are on the crystal's structure and ground state.", "The crystal's relaxation moved far from the starting structure."]}, "run_times": {"this_property": ["HSE06 single point with band energies, 2 runs (14 atoms): 13 s (12 k-points, bands at 2 k-points) and 22 s (24 k-points, bands at 5 k-points) on 16 vCPUs (Intel Xeon).", "HSE06+SOC single point with band energies (14 atoms, 12 k-points, bands at 2 k-points): 81 s on 16 vCPUs (Intel Xeon).", "Together these used 31 vCPU-minutes."]}}